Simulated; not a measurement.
{"reaction": "Sb(SiMe3)Cl2 → SbCl2 + SiMe3", "what": "Loss of SiMe3 from dichloro(trimethylsilyl)antimony as a radical, in the gas", "ligands": {"SiMe3": "trimethylsilyl"}, "about": "Each species is calculated as one uncharged molecule in vacuum, in its lowest form found, whatever its form in a real solid, liquid or vapour. Molecules are chosen to fill series, and some have never been made.", "series": ["Loss of SiMe3 from M(SiMe3)Cl2 as a radical, in the gas", "Loss of X from SbCl2X as a radical, in the gas", "Loss of SiMe3 from Sb(SiMe3)Z2 as a radical, in the gas"], "method": {"program": "The DFT code, in Gaussian basis sets, with all electrons and scalar relativity (X2C).", "structures": "Shapes, conformers and spins were searched with the learned potential OrbMol-v2. The lowest few of each spin were then relaxed in PBE0-D3(BJ), which also gave the harmonic vibrations. That used x2c-TZVPPall on C and H, and the energies' basis on other atoms.", "energies": "Single points on those structures, each with a search for lower electronic states, in x2c-TZVPPall (quadruple zeta from K on) with added diffuse functions, and with no counterpoise correction. Open shells are unrestricted, and so is a singlet where that lowers it. Each species has the spin that is lowest in ωB97M-V, which is the main method. ωB97M(2) is a double hybrid.", "CCSD(T)": "On restricted Hartree–Fock orbitals, in x2c-TZVPPall, plus MP2's change on going to x2c-QZVPPall with added diffuse functions. Hf to Hg instead have cc-pwCVTZ-PP and cc-pwCVQZ-PP, with core potentials. The valence is correlated, with any shells just under it, and the rest is frozen. It isn't extrapolated to a complete basis.", "thermal_terms": "An ideal gas at 1 bar, of rigid rotors with PBE0-D3(BJ)'s unscaled harmonic vibrations. The entropy of modes under about 100 cm⁻¹ is damped by Grimme's formula. Only one conformer counts, so entropies and free energies of floppy molecules are rough. All the methods share these terms, and the spin–orbit shift.", "charges_and_bond_orders": "Intrinsic charges and spin populations come from the DFT code's own form of intrinsic atomic orbitals, and bond orders are Wiberg–Mayer indices in similar orbitals.", "spin_orbit_coupling": "Its shift is that of self-consistent two-component PBE0, in a triple-zeta basis with spin–orbit core potentials on heavy atoms. A light degenerate radical has its first-order lowering instead, and a free F, Cl or Br atom has its hydride's shift plus that lowering (an atom's from the DFT code's built-in PBE atom)."}, "check_against_measurements": "On 36 measured main-group bond enthalpies (nearly all to H, halogens or alkyls, and none of them to Ga or In), ωB97M-V is off by a mean of 10 kJ/mol (3.1%), and passes the marks that were set beforehand. Its changes between like molecules are 18% off, and 40 of the 40 clear ones have the right sign. The other methods' mean errors are PBE0-D3(BJ) 4.7% on 39, r²SCAN-D4 5.4% on 39, ωB97M(2) 3.3%, CCSD(T) 3.3% on 38. Cases that the two ωB97M functionals were probably fitted to don't count for those.", "check_of_the_search": "Of 139 random reactions that were searched again, with 2.5 times the effort and other random starts, 0 of 263 species and 2 of 32 saddles came out over 4 kJ/mol lower. The largest fall in a barrier was 41 kJ/mol (13%). The reaction enthalpies moved by a mean of 0.1 kJ/mol (0.04%). That leaves out 1 whose repeat hadn't ended.", "products_less_reactants": {"enthalpy_at_298_K_kJ_per_mol": {"ωB97M-V": 250.0, "PBE0-D3(BJ)": 242.6, "r²SCAN-D4": 228.4, "ωB97M(2)": 253.0, "CCSD(T)": 248.9}, "agreement": "The 5 values agree on its sign. They span 25 kJ/mol, or 10% of ωB97M-V's.", "its_parts_kJ_per_mol": {"ωB97M-V electronic energy": 257.6, "spin–orbit shift": -0.5, "PBE0-D3(BJ) zero-point energy": -6.2, "heating to 298 K": -0.9}, "PBE0-D3(BJ)_entropy_at_298_K_J_per_mol_K": 175, "ωB97M-V_Gibbs_energy_at_1_bar_kJ_per_mol": {"298 K": 198, "500 K": 160, "700 K": 124}, "D3(BJ)_dispersion's_part_of_PBE0's_value_kJ_per_mol": 19.3}, "the_broken_bond_in_PBE0-D3(BJ)": {"ligand": "SiMe3", "distances_Å": {"Sb–Si": 2.612}, "bond_order": 0.88, "relaxed_force_constant_N_per_m": 125, "ligand's_intrinsic_charge_e": 0.13, "ligand's_Bader_charge_e": 0.28, "electronic_energy_to_part_the_unrelaxed_fragments_kJ_per_mol": 251, "their_relaxation_afterwards_kJ_per_mol": {"the rest": -1, "the ligand": -1}}, "ceilings_on_the_rate": {"method": "A rough ceiling, as no path was searched: the equilibrium constant, times the rate at which the two products would rejoin if every collision of hard spheres 5 Å across did so, and at most kT/h. A barrier to rejoining, a change of spin or the need to line up makes the real rate lower, perhaps by powers of ten. It's the forward rate alone, in the high-pressure limit, so a small molecule at a reactor's pressure can be far slower, and a surface far faster. The rates aren't checked against measurements, and an error of 10 kJ/mol changes one 8-fold at 300 °C. The methods share their entropies, whose error can be tenfold too, and isn't in the spread.", "200 °C": {"log10_of_the_rate_per_s": {"ωB97M-V": -8.5, "PBE0-D3(BJ)": -7.7, "r²SCAN-D4": -6.2, "ωB97M(2)": -8.9, "CCSD(T)": -8.4}, "spread_across_methods_in_powers_of_ten": 2.7, "in_ωB97M-V": {"set_by": "the products' parting", "ΔH_kJ_per_mol": 248, "log10_of_the_prefactor_of_exp(−ΔH/RT)_per_s": 18.8}}, "300 °C": {"log10_of_the_rate_per_s": {"ωB97M-V": -3.7, "PBE0-D3(BJ)": -3.0, "r²SCAN-D4": -1.7, "ωB97M(2)": -4.0, "CCSD(T)": -3.6}, "spread_across_methods_in_powers_of_ten": 2.2, "in_ωB97M-V": {"set_by": "the products' parting", "ΔH_kJ_per_mol": 246, "log10_of_the_prefactor_of_exp(−ΔH/RT)_per_s": 18.7}}, "400 °C": {"log10_of_the_rate_per_s": {"ωB97M-V": -0.3, "PBE0-D3(BJ)": 0.2, "r²SCAN-D4": 1.3, "ωB97M(2)": -0.6, "CCSD(T)": -0.2}, "spread_across_methods_in_powers_of_ten": 1.9, "in_ωB97M-V": {"set_by": "the products' parting", "ΔH_kJ_per_mol": 244, "log10_of_the_prefactor_of_exp(−ΔH/RT)_per_s": 18.6}}}, "species": [{"species": "Sb(SiMe3)Cl2", "name": "dichloro(trimethylsilyl)antimony", "formula": "C3H9Cl2SbSi", "spin": "singlet", "starts_relaxed": {"by the learned potential": 24, "by DFT, until clearly higher": 1}, "in_PBE0-D3(BJ)": {"bonds_to_the_centre": [{"ligand": "SiMe3", "count": 1, "distances_Å": {"Sb–Si": 2.612}, "bond_order": 0.88, "relaxed_force_constant_N_per_m": 125, "ligand's_intrinsic_charge_e": 0.13}, {"ligand": "Cl", "count": 2, "distances_Å": {"Sb–Cl": 2.366}, "bond_order": 0.83, "relaxed_force_constant_N_per_m": 196, "ligand's_intrinsic_charge_e": -0.39}], "angles_degrees": {"Cl–Sb–Cl": [99], "Cl–Sb–Si": [92]}, "centre's_charge_e": {"intrinsic": 0.65, "Bader": 0.85}, "dipole_moment_D": 3.75, "highest_filled_level_eV": -6.71, "orbital_gap_eV": 5.0, "zero_point_energy_kJ_per_mol": 298.8, "entropy_at_298_K_J_per_mol_K": 472, "strongest_harmonic_infrared_bands_[cm⁻¹,km/mol]": [[344, 60], [358, 29], [751, 23], [862, 338], [1271, 70]], "atoms_Å": "Sb 0.000 0.000 0.000; C -3.517 0.157 -0.870; Si -1.984 -0.665 -1.563; C -2.113 -2.532 -1.509; C -1.586 -0.049 -3.278; H -3.393 1.241 -0.836; H -3.745 -0.194 0.139; H -4.380 -0.063 -1.503; H -1.182 -2.994 -1.842; H -2.337 -2.895 -0.504; H -2.913 -2.872 -2.172; H -2.398 -0.304 -3.964; H -1.458 1.034 -3.280; H -0.665 -0.502 -3.647; Cl -0.040 2.239 -0.763; Cl 1.595 -0.876 -1.512"}}, {"species": "SbCl2", "name": "antimony dichloride", "formula": "Cl2Sb", "spin": "doublet", "⟨S²⟩_in_ωB97M-V": 0.754, "starts_relaxed": {"by the learned potential": 8, "by DFT, until clearly higher": 3}, "in_PBE0-D3(BJ)": {"bonds_to_the_centre": [{"ligand": "Cl", "count": 2, "distances_Å": {"Sb–Cl": 2.336}, "bond_order": 0.94, "relaxed_force_constant_N_per_m": 220, "ligand's_intrinsic_charge_e": -0.35}], "angles_degrees": {"Cl–Sb–Cl": [98]}, "centre's_charge_e": {"intrinsic": 0.7, "Bader": 1.08}, "centre's_intrinsic_spin_population": 0.9, "dipole_moment_D": 2.43, "highest_filled_level_eV": -6.36, "orbital_gap_eV": 3.0, "zero_point_energy_kJ_per_mol": 5.2, "entropy_at_298_K_J_per_mol_K": 310, "strongest_harmonic_infrared_bands_[cm⁻¹,km/mol]": [[126, 2], [361, 79], [379, 32]], "atoms_Å": "Sb 0.000 0.000 0.000; Cl 1.176 -1.853 0.801; Cl -2.117 -0.566 0.812"}}, {"species": "SiMe3", "name": "trimethylsilyl radical", "formula": "C3H9Si", "smiles": "C[Si](C)C", "spin": "doublet", "⟨S²⟩_in_ωB97M-V": 0.751}], "run_times": ["search over shapes, conformers and spins, with the learned potential OrbMol-v2, 3 runs (3 to 16 atoms): 16 to 61 s each on 4 vCPUs (AMD EPYC).", "PBE0-D3(BJ) relaxations and vibrations, in the DFT code (16 atoms): 213 s on 8 vCPUs (AMD EPYC).", "single points in four functionals, with PBE0's charges and bond orders, in the DFT code (16 atoms): 109 s on 8 vCPUs (AMD EPYC).", "PBE0-D3(BJ) relaxations and vibrations, in the DFT code, 2 runs (3 to 13 atoms): 36 to 115 s each on 4 vCPUs (AMD EPYC).", "single points in four functionals, with PBE0's charges and bond orders, in the DFT code, 2 runs (3 to 13 atoms): 29 to 38 s each on 4 vCPUs (AMD EPYC).", "PBE0 single points without and with spin–orbit coupling, in the DFT code (16 atoms): 22 s on 8 vCPUs (AMD EPYC).", "CCSD(T) in a triple-zeta basis, and MP2 in a quadruple-zeta one, in the DFT code, 2 runs (13 to 16 atoms): 49 to 261 s each on 16 vCPUs (AMD EPYC).", "PBE0 single points without and with spin–orbit coupling, in the DFT code, 2 runs (3 to 13 atoms): 18 to 22 s each on 4 vCPUs (AMD EPYC).", "CCSD(T) in a triple-zeta basis, and MP2 in a quadruple-zeta one, in the DFT code (3 atoms): 17 s on 8 vCPUs (AMD EPYC).", "PBE0-D3(BJ) single points of the two unrelaxed fragments, in the DFT code (3 atoms): 8 s on 4 vCPUs (AMD EPYC)."]}